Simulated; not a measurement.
{"formula": "Bi3SbTe6", "space_group": "R-3m", "property": "a dopant's or impurity's charge states, levels and formation energy", "of": {"defect": "P on Te's site", "site": ["Te", "6c", 0, 0, 0.2124]}, "series": ["Guests on Te's site in Bi3SbTe6 (R-3m)", "P on Te's site in different crystals"], "results": {"r²SCAN+rVV10": {"method": {"name": "r²SCAN+rVV10 supercell at one k-point, searched from several starting structures in PBEsol, corrected for its size, and set against HSE06's band edges, with the energies of the states that are stable or nearly so from a larger supercell of 120 atoms at four k-points", "program": "VASP 6.6.1 for the supercells and the alignment of the band edges, and our DFT code for the host's permittivities, gap in HSE06 and competing phases, with our own scripts for the search, the relaxations and the size correction", "known_error": "As it's run here, 23 levels of single acceptors were 0.20 eV from measured ones on average, or 48% of their mean depth, and mostly too deep. It gave no value for 1 more, which may be the harder ones. For impurities of all sorts it missed our pass mark in Ge, since it lacked over a fifth of the levels and it often mistook the change from one guest to another: 29 levels were 24% of the gap off on average, and mostly too high. The tests of the method as it's run here weren't blind: the calculation, and our rules for which values count, were refined after results on those cases had been seen, though nothing was fitted to them. With earlier builds and no larger supercell, a blind test missed our pass mark on 15 acceptors, whose depths were 0.20 eV from measured ones on average (75% of the mean depth), and mostly too large. Formation energies were checked only for 8 interstitial 3d metals in Si, and were 0.43 eV (16%) from measured ones on average, and mostly too low.", "formation_energies": "They are VASP's, all lowered by 0.02 eV, which is our DFT code's difference from it on single points at a charge of −1, each with its own elements. That is because VASP's PAW files here are lighter."}, "values": {"host_band_gap_in_HSE06_eV": 0.7, "stable_charges": [0, -1], "transition_levels": [{"charges": "0/-1", "rests_on": "a hydrogen-like model with r²SCAN's band mass", "above_valence_band_eV": 0.0, "below_conduction_band_eV": 0.7, "kind": "shallow acceptor"}], "formation_energy_with_fermi_level_at_valence_band_top_eV": {"+1": 1.57, "0": 1.17, "-1": 1.17}, "formation_energy_with_fermi_level_in_mid_gap_eV": 0.82, "growth_for_these_energies": {"favours_the_defect": "most", "chemical_potentials_from_elements_at_0_K_eV": {"P": 0.0, "Te": -0.22}, "in_equilibrium_with": ["elemental P", "elemental Sb", "solid Sb₂Te₃ from the Materials Project"]}}, "bader_charges": {"method": "Bader's partition of r²SCAN+rVV10's density in our DFT code, on VASP's structures and spins, in units of e. They are usually much smaller than formal charges.", "by_the_cell's_charge": {"−1": {"guest": -0.67, "atom_that_it_replaces": -0.43, "nearest_neighbours": [{"element": "Bi", "count": 3, "mean_charge": 0.73, "in_the_perfect_crystal": 0.75}]}}}, "second_code": {"method": "Our DFT code repeated the stable states in r²SCAN+rVV10 as single points on VASP's structures and spins, with its own PAW files and its own energies of the elements. It then searched each for a lower electronic state, with the spin free and the atoms held. The structures, the band edges, any change in a larger supercell and any hydrogen-like estimate are taken from the first calculation, so those aren't checked.", "formation_energy_from_the_elements_in_mid_gap": {"VASP_eV": 1.06, "dft_eV": 1.04, "difference_as_percent": -1.6}, "search_by_charge": {"−1": "It found no state more than 0.05 eV lower."}}}, "HSE06": {"method": {"name": "HSE06 supercell at one k-point, with the atoms relaxed from where r²SCAN+rVV10 left them after a search in PBEsol, and corrected for its size, with r²SCAN+rVV10's changes of energy in a larger supercell of 120 atoms at four k-points", "program": "Our DFT code, after the semilocal runs in VASP 6.6.1, with our own scripts for the search, the relaxations and the size correction", "known_error": "As it's run here, 22 levels of single acceptors were 0.12 eV from measured ones on average, or 29% of their mean depth. It gave no value for 2 more, which may be the harder ones. For impurities of all sorts it missed our pass mark in Ge, since it lacked over a fifth of the levels and it often mistook the change from one guest to another: 30 levels were 24% of the gap off on average, and mostly too high. The tests of the method as it's run here weren't blind: the calculation, and our rules for which values count, were refined after results on those cases had been seen, though nothing was fitted to them."}, "values": {"host_band_gap_eV": 0.72, "stable_charges": [0, -1], "transition_levels": [{"charges": "0/-1", "rests_on": "a hydrogen-like model with r²SCAN's band mass", "above_valence_band_eV": 0.0, "below_conduction_band_eV": 0.72, "kind": "shallow acceptor"}]}}, "DD-RSH-CAM": {"method": {"name": "DD-RSH-CAM supercell at one k-point, with the atoms relaxed from where r²SCAN+rVV10 left them after a search in PBEsol, and corrected for its size, with r²SCAN+rVV10's changes of energy in a larger supercell of 120 atoms at four k-points", "program": "Our DFT code, after the semilocal runs in VASP 6.6.1, with our own scripts for the search, the relaxations and the size correction", "known_error": "As it's run here, 20 levels of single acceptors were 0.53 eV from measured ones on average, or 122% of their mean depth, and mostly too deep. We count that as a miss. It gave no value for 4 more, which may be the harder ones. For impurities of all sorts it missed our pass mark in Ge, since it lacked over a fifth of the levels and it often mistook the change from one guest to another: 30 levels were 23% of the gap off on average, and mostly too high. The tests of the method as it's run here weren't blind: the calculation, and our rules for which values count, were refined after results on those cases had been seen, though nothing was fitted to them."}, "values": {"host_band_gap_eV": 0.56, "stable_charges": [0, -1], "transition_levels": [{"charges": "0/-1", "rests_on": "a hydrogen-like model with r²SCAN's band mass", "above_valence_band_eV": 0.0, "below_conduction_band_eV": 0.56, "kind": "shallow acceptor"}]}}}, "agreement": "The functionals r²SCAN+rVV10, HSE06 and DD-RSH-CAM agree that this defect can turn negative (an acceptor level), and that it is stable at a charge of 0 and −1. A level counts here however deep it is, and needn't dope the crystal. The one level that can be compared is (0/−1): r²SCAN+rVV10, HSE06 and DD-RSH-CAM make it shallow by the same hydrogen-like model, and differ by under 1% of the gap. These results aren't independent: the hybrids start from r²SCAN+rVV10's structures and spins, or from each other's, and try no other charge, and r²SCAN+rVV10 takes HSE06's band edges.", "formation_energy_from_the_elements_in_mid_gap": {"about": "The guest comes from its element at 0 K, and any atom that it replaces returns to its own, so no compound limits their chemical potentials. The Fermi level is in the middle of HSE06's gap, and each method has its own lowest charge there. The elements have r²SCAN's structures and magnetic orders in each method, but for weak moments and moves worth under 0.05 eV, and any change that r²SCAN found in a larger supercell is added in each. Unless it's noted otherwise, the r²SCAN and rev-vdW-DF2 values are VASP's, shifted by our DFT code's difference from it on single points in r²SCAN. The HSE06 value comes from the same code and supercells as its levels, with no dispersion forces. The rev-vdW-DF2 value comes from single points in VASP on r²SCAN's structures and spins, at each charge within 0.5 eV of the lowest in r²SCAN. HSE06's and rev-vdW-DF2's formation energies haven't been checked against measurements.", "r²SCAN+rVV10": {"program": "VASP, shifted towards our DFT code", "charge": -1, "energy_eV": 1.04}, "HSE06": {"program": "our DFT code", "charge": -1, "energy_eV": 1.04, "by_charge_with_fermi_level_at_valence_band_top_eV": {"−1": 1.4}}, "rev-vdW-DF2": {"program": "VASP, shifted towards our DFT code", "charge": -1, "energy_eV": 0.92}, "agreement": {"on_the_sign": "they agree", "spread_eV": 0.12, "spread_as_percent_of_the_mean_size": 12}}, "explaining_quantities": {"about": "These are for the first supercell, and the charges that came out stable, except those whose energy is only an estimate. Each functional relaxes from the last one's structure, and stops once it's predicted to gain under 8 meV more (16 in r²SCAN, after its first step), so distances may be a few hundredths of an Å off its own minimum, or still the last one's. One k-point can split bonds that should be equal, by as much as 6% for a soft centre in a narrow gap, and so a splitting of that size doesn't show a real distortion. A guest's move off its site may be false too. Orbitals are Kohn–Sham ones at the supercell's one k-point, which misses the band edges, and count from that functional's own valence-band top with no correction for the cell's charge, so they aren't transition levels. The nearest atoms needn't all be bonded.", "host_band_edges_on_r²SCAN+rVV10's_structure_with_the_mean_potentials_aligned": {"r²SCAN+rVV10": {"valence_band_top_eV": 0.0, "conduction_band_bottom_eV": 0.53}, "HSE06": {"valence_band_top_eV": -0.16, "conduction_band_bottom_eV": 0.54}}, "host_static_permittivity_in_r²SCAN_principal_values": [25.4, 127.7, 127.7], "r²SCAN+rVV10": {"moments_and_shares": "within VASP's atomic spheres", "nearest_atoms_of_the_replaced_atom_Å": {"Bi": [3.07, 3.07, 3.08]}, "by_charge": {"-1": {"no_atom_moved_in_this_functional": true, "nearest_atoms_Å": {"Bi": [2.72, 2.73, 2.74]}, "guest_off_its_site_Å": 0.23, "largest_move_of_a_host_atom_Å": 0.23, "the_cell's_moment_μB": 0, "highest_filled_orbital": {"eV": -0.39, "percent_on_the_guest": 5}, "lowest_empty_orbital": {"eV": 0.97, "percent_on_the_guest": 1}}}}, "HSE06": {"moments_and_shares": "Hirshfeld's and Voronoi's, in our DFT code", "nearest_atoms_of_the_replaced_atom_Å": {"Bi": [3.06, 3.06, 3.06]}, "by_charge": {"-1": {"no_atom_moved_in_this_functional": true, "nearest_atoms_Å": {"Bi": [2.71, 2.71, 2.72]}, "guest_off_its_site_Å": 0.23, "largest_move_of_a_host_atom_Å": 0.23, "the_cell's_moment_μB": 0, "highest_filled_orbital": {"eV": -0.37, "percent_on_the_guest": 5}, "lowest_empty_orbital": {"eV": 1.22, "percent_on_the_guest": 1}}}}, "DD-RSH-CAM": {"moments_and_shares": "Hirshfeld's and Voronoi's, in our DFT code", "nearest_atoms_of_the_replaced_atom_Å": {"Bi": [3.07, 3.07, 3.07]}, "by_charge": {"-1": {"nearest_atoms_Å": {"Bi": [2.72, 2.72, 2.73]}, "guest_off_its_site_Å": 0.21, "largest_move_of_a_host_atom_Å": 0.24, "the_cell's_moment_μB": 0, "highest_filled_orbital": {"eV": -0.41, "percent_on_the_guest": 4}, "lowest_empty_orbital": {"eV": 1.07, "percent_on_the_guest": 1}}}}}, "structure": {"host": {"relaxed_in": "r²SCAN+rVV10", "relaxed_by": "our DFT code", "cell": {"a": 8.738, "c": 31.27}, "sites": [["Bi", "18h", 0.1658, 0.8342, 0.7317], ["Sb", "6c", 0, 0, 0.3973], ["Te", "3a", 0, 0, 0], ["Te", "6c", 0, 0, 0.2124], ["Te", "9e", 0.5, 0, 0], ["Te", "18h", 0.162, 0.838, 0.5479]], "starting_structure": "an ordered model of a disordered alloy, made by putting other elements into a structure from the Materials Project or the Crystallography Open Database and relaxing it with the learned potential PET-OMat"}, "defect_in_r²SCAN+rVV10": {"supercell_vectors_Å": [[-4.369, -2.523, -10.423], [8.738, 5.045, -10.423], [0.0, -15.135, 0.0]], "the_16_nearest_atoms_from_the_guest_by_charge_Å": {"-1": [["Bi", -2.0, 1.16, 1.44], ["Bi", 0.0, -2.31, 1.44], ["Bi", 2.01, 1.16, 1.45], ["Te", 0.0, 2.57, -3.06], ["Te", 2.23, -1.29, -3.07], ["Te", -2.24, -1.29, -3.09], ["Te", 4.33, -0.08, -0.17], ["Te", 2.09, 3.79, -0.17], ["Te", -2.12, 3.78, -0.19], ["Te", 2.22, -3.73, -0.19], ["Te", -2.24, -3.72, -0.18], ["Te", -4.35, -0.08, -0.18], ["Te", 2.18, -1.27, 3.61], ["Te", -0.01, 2.52, 3.61], ["Te", -2.2, -1.27, 3.61], ["Sb", 4.36, -2.52, 1.56]]}}}, "notes": {"on all the methods": ["Charges from +1 to −3 were calculated, in a supercell of 60 atoms whose images lie 11.6 Å apart. There, at one mean-value k-point, away from Γ, VASP relaxed 83 defect structures with PBEsol, and then, with r²SCAN+rVV10, the best at each charge that the defect held. A relaxation stops, often at its first step in the second functional, once it is predicted to gain under 4 meV more in the first or 8 meV in the second (16 after its first step), and that gain is counted. One that runs out of steps may have up to 50 meV left. The size correction (after Kumagai and Oba) uses a static permittivity of 25 to 128 by axis. Of the structures in PBEsol, 16 began from random distortions on the reported site, at charges of +1 and −1, and six of these came to no usable end. Where PBEsol left other forms near the best there, the lowest few were relaxed in r²SCAN+rVV10 too. Last, one in PBEsol began from the best structure of a nearby charge. That stage, with its finds carried to nearby charges, lowered the first supercell's own state by 0.08 eV at +1. Each of three sites of Te had its own search through the charges. The numbers here are for the site Te2, on which the defect costs least in r²SCAN+rVV10, to within 0.05 eV, at a charge of −1. Of the four sites that Te has, only three were calculated.", "The levels on the other sites are only for information, and are from r²SCAN+rVV10's energies in the first supercell, counted from HSE06's valence-band top. On Te1 it costs 0.06 eV more in mid-gap, and has (0/−1) shallow, under 0.01 eV from the valence-band top by a hydrogen-like model. On Te3 it costs 0.06 eV more in mid-gap, and has (0/−1) shallow, under 0.01 eV from the valence-band top by a hydrogen-like model.", "Only the nearest neighbours are listed, so longer bonds may be left out.", "An element's sites are numbered in the order in which the structure lists them.", "Every value leaves out spin–orbit coupling, which in r²SCAN+rVV10 narrows the host's gap by 0.46 eV (84%).", "The host was relaxed with its symmetry kept. On a coarser k-mesh that both codes took, VASP's gap with the supercell's PAW files differs from our DFT code's in HSE06 by −0.063 eV (−9.0%), and in DD-RSH-CAM by −0.051 eV (−9.0%). The conduction-band bottom is set by our DFT code's gap, so depths below it from VASP's cells would change by as much against VASP's own.", "DD-RSH-CAM's share of exact exchange comes from the electronic permittivity in r²SCAN, and wasn't made self-consistent. Fitted to the screening in the random-phase approximation on r²SCAN's bands, its inverse range is 1.16 Å⁻¹.", "Spin–orbit coupling closes the host's gap in r²SCAN, or nearly does, and may invert its bands, so that gap's change may understate how far the edges move.", "The search can still miss a lower structure. In 91 settled defects of a random sample, twelve further random starting structures at each charge that they held lowered the least energy at some Fermi level by over 0.1 eV in 11, in r²SCAN's first supercell. The median of those falls was 0.4 eV (17% of the gap), and the largest 1.9 eV. Counting unstable charges too, 27 of 424 states fell by over 0.1 eV. This record's values include no such further random structures.", "At a charge of +1, the stage with random starts replaced the search's earlier state, for a gain of under 0.5 eV. That earlier state didn't go on to any larger supercell or hybrid, where it could be the lower. ", "To scale any error here, 0.1 eV is 14% of this crystal's gap in HSE06. The tests and other runs of ours that the methods' notes cite mostly used earlier builds of the programs."], "on r²SCAN+rVV10": ["Aligned by the mean electrostatic potential, HSE06's valence-band top lies 0.16 eV below r²SCAN+rVV10's, and its conduction-band bottom level with r²SCAN+rVV10's, whose gap is 0.53 eV with the supercell's settings. Unless it is said below, a deep level stays put while those edges move, so its depth changes by that edge's shift.", "With r²SCAN+rVV10, VASP also relaxed the states that are stable or nearly so in a larger supercell, of 120 atoms whose images lie 16.9 Å apart, and corrected them likewise. That changed their energies by −0.03 eV at −1. In that cell they and the perfect crystal were last relaxed with four k-points in place of one, which by itself changed their energies by up to 0.03 eV. The results include those changes, while the structures are the first cell's. Any other charge takes the change of the nearest one that was repeated. Counting from the valence-band top, the first cell alone gave (0/−1) shallow, under 0.01 eV from the valence-band top by a hydrogen-like model.", "The level (0/−1) is shallow: no deeper state of its hole was found by a search that began in PBEsol, and a hydrogen-like model with a calculated band mass of 0.2 free-electron masses binds it by under 0.01 eV. No positive state was found to be stable in the gap (though the crossing (+1/−1) lies only 0.20 eV inside the valence band).", "At a charge of −1, it has 3 Bi at 2.73 Å, where Te had 3 Bi at 3.06 Å.", "At a charge of +1 it or the atoms near it can rearrange, but the best such structure that was found misses being stable by 0.40 eV where it comes nearest: it has 1 Te at 2.50 Å and 2 Bi at 2.86 to 2.89 Å, where Te had 3 Bi at 3.06 Å (of which 1 Bi is now 3.95 Å away), and lies 0.6 Å off the site, and one Te atom has moved 0.8 Å towards the defect's site.", "These energies put the crystal 1 meV per atom above its competing phases of other formulas, which is within the functional's error, so it is taken as level with them, which narrows the chemical potentials' range or fixes them.", "The chemical potentials rest on energies at 0 K in r²SCAN+rVV10, by our DFT code, of the elements, the host and any competing phases, each relaxed within its symmetry and searched for lower magnetic states in small cells. Those phases were picked from lists of known and predicted crystals by earlier calculations and learned potentials' estimates, so one may have been missed. Unmeasured cells that seem to be only the host with a little of the guest weren't counted."], "on HSE06": ["Our DFT code then relaxed the perfect cell and three of the defect's structures in HSE06, on the same lattice but without dispersion forces. The perfect cell's atoms moved by up to 0.04 Å, which gained 0.05 eV, and the defect's structures were given the same moves beforehand. The valence-band top and the gap of 0.72 eV are HSE06's by our DFT code for the crystal's own cell, whose atoms were relaxed likewise, but on a k-mesh and with its symmetry kept. That widened the gap by 0.02 eV.", "At each structure's end our DFT code searched for a lower electronic state, with the net spin free. The atoms were held in that search, so it can miss a state that is lower only once they have moved. For the states that count it found none more than 0.03 eV lower.", "With r²SCAN+rVV10, VASP also relaxed the states that are stable or nearly so in a larger supercell, of 120 atoms whose images lie 16.9 Å apart, and corrected them likewise. That changed their energies by −0.03 eV at −1. In that cell they and the perfect crystal were last relaxed with four k-points in place of one, which by itself changed their energies by up to 0.03 eV. HSE06 wasn't run in that cell, and its energies at those charges are given the same changes. Any other charge takes the change of the nearest one that was repeated.", "As the Fermi level rises through the gap, the defect's charge goes from 0 to −1. (0/−1) is shallow: no deeper state of its hole was found, and a hydrogen-like model with a calculated band mass of 0.2 free-electron masses binds it by under 0.01 eV. No positive state was found to be stable in the gap (though the crossing (+1/−1) lies only 0.13 eV inside the valence band).", "Counting from the valence-band top, the study from r²SCAN+rVV10's energies, in HSE06's gap of 0.70 eV on r²SCAN's structure, has (0/−1) shallow, under 0.01 eV from the valence-band top by a hydrogen-like model.", "At a charge of −1, it has 3 Bi at 2.72 Å, where Te had 3 Bi at 3.04 Å.", "At a charge of +1 it can rearrange, but the best such structure that was found misses being stable by 0.27 eV where it comes nearest: it has 1 Te at 2.47 Å and 2 Bi at 2.83 Å, where Te had 3 Bi at 3.04 Å (of which 1 Bi is now 3.92 Å away), and lies 0.6 Å off the site, and one Te atom has moved 0.9 Å towards the defect's site.", "The defect's own relaxation in HSE06 gained 0.05 eV at +1, 0.01 eV at 0 and 0.00 eV at −1.", "A shallow level's depth isn't the hybrid's own, since the model takes the mass and permittivity that the study in r²SCAN used."], "on DD-RSH-CAM": ["Our DFT code then relaxed the perfect cell and three of the defect's structures in DD-RSH-CAM, on the same lattice but without dispersion forces. The perfect cell's atoms moved by up to 0.02 Å, which gained 0.01 eV, and the defect's structures were given the same moves beforehand. The valence-band top and the gap of 0.56 eV are DD-RSH-CAM's by our DFT code for the crystal's own cell, whose atoms were relaxed likewise, but on a k-mesh and with its symmetry kept. That hardly changed the gap. DD-RSH-CAM's share of exact exchange falls from 100% at short range to 4% at long range, which is the inverse of the crystal's electronic permittivity, and is half way between at 0.4 Å.", "At each structure's end our DFT code searched for a lower electronic state, with the net spin free. The atoms were held in that search, so it can miss a state that is lower only once they have moved. For the states that count it found none more than 0.03 eV lower.", "With r²SCAN+rVV10, VASP also relaxed the states that are stable or nearly so in a larger supercell, of 120 atoms whose images lie 16.9 Å apart, and corrected them likewise. That changed their energies by −0.03 eV at −1. In that cell they and the perfect crystal were last relaxed with four k-points in place of one, which by itself changed their energies by up to 0.03 eV. DD-RSH-CAM wasn't run in that cell, and its energies at those charges are given the same changes. Any other charge takes the change of the nearest one that was repeated.", "As the Fermi level rises through the gap, the defect's charge goes from 0 to −1. (0/−1) is shallow: no deeper state of its hole was found, and a hydrogen-like model with a calculated band mass of 0.2 free-electron masses binds it by under 0.01 eV. No positive state was found to be stable in the gap (though the crossing (+1/−1) lies only 0.26 eV inside the valence band).", "Counting from the valence-band top, the study from r²SCAN+rVV10's energies, in HSE06's gap of 0.7 eV, has (0/−1) shallow, under 0.01 eV from the valence-band top by a hydrogen-like model.", "At a charge of −1, it has 3 Bi at 2.72 Å, where Te had 3 Bi at 3.05 Å.", "At a charge of +1 it can rearrange, but the best such structure that was found misses being stable by 0.52 eV where it comes nearest: it has 1 Te at 2.49 Å and 2 Bi at 2.85 Å, where Te had 3 Bi at 3.05 Å (of which 1 Bi is now 3.92 Å away), and lies 0.6 Å off the site, and one Te atom has moved 0.8 Å towards the defect's site.", "The defect's own relaxation in DD-RSH-CAM gained 0.02 eV at +1, 0.00 eV at 0 and 0.00 eV at −1.", "A shallow level's depth isn't the hybrid's own, since the model takes the mass and permittivity that the study in r²SCAN used."]}, "run_times": ["HSE06 single point, with a search for lower states, in our DFT code (60 atoms): 19 s on one H200.", "HSE06 relaxation, with a search for lower states, in our DFT code (60 atoms): 14 s on one H100.", "HSE06 band edges of the host in our DFT code (20 atoms): 23 s on 16 vCPUs (AMD EPYC).", "HSE06 relaxation of the host's own cell in our DFT code (20 atoms): 63 s on 8 vCPUs (AMD EPYC).", "HSE06 band edges of the host in our DFT code (20 atoms): 155 s on 8 vCPUs (Intel Xeon).", "HSE06 relaxation, with a search for lower states, in our DFT code, 3 runs (60 atoms): 801 to 1,424 s each on 8 vCPUs (AMD EPYC, Intel Xeon).", "DD-RSH-CAM single point, with a search for lower states, in our DFT code (60 atoms): 322 s on 8 vCPUs (AMD EPYC).", "DD-RSH-CAM relaxation, with a search for lower states, in our DFT code, 4 runs (60 atoms): 309 to 1,863 s each on 8 vCPUs (AMD EPYC, Intel Xeon).", "DD-RSH-CAM band edges of the host in our DFT code (20 atoms): 44 s on 16 vCPUs (AMD EPYC).", "DD-RSH-CAM relaxation of the host's own cell in our DFT code (20 atoms): 223 s on 8 vCPUs (Intel Xeon).", "DD-RSH-CAM band edges of the host in our DFT code (20 atoms): 134 s on 8 vCPUs (Intel Xeon).", "HSE06 single point of a reference in our DFT code, 2 runs (3 to 4 atoms): 9 to 22 s each on 8 vCPUs (AMD EPYC).", "r²SCAN+rVV10 single point, with a search for lower states, in our DFT code, 2 runs (60 atoms): 117 to 145 s each on 8 vCPUs (Intel Xeon).", "r²SCAN+rVV10 single point of a reference in our DFT code, 2 runs (3 to 4 atoms): 5 to 6 s each on 8 vCPUs (AMD EPYC, Intel Xeon)."]}